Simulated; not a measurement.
{"formula": "ZrGeTe4", "space_group": "Cmc2_1", "property": "orbital make-up of the electronic states", "method": {"name": "r²SCAN+rVV10, with Löwdin's projections of the states", "program": "our DFT code", "known_error": "In our tests on 61 crystals, our DFT code and VASP agreed within 0.05 eV on a centre and 1 point on a share nine times in ten, but another choice of orbitals often changes a share by 10 to 60% of itself, and typically moves a centre by 0.1 eV, or by 0.3 for an early metal's d and 0.7 for a metal's p."}, "notes": ["Our DFT code projects the states on free atoms' orbitals, made orthogonal by Löwdin's method, and our own script averages over energy, so counts and shares are approximate.", "A shell's centre is the mean energy of the middle 80% of its filled states, over all its element's atoms, and its marks are the means around their 10% and 90% points. Its count includes its share of the bonds, so a formally empty shell has one too.", "Energies are from the valence-band top, and states are counted down to −17 eV. A shell may have gaps between its marks, so its centre is a mean and needn't be a level. Weight in a distant band can pull a mark far out, and the centre too.", "The shares of the highest filled and the lowest empty state are means over any states that are degenerate with them. Those within 0.3 eV can differ, since a flatter band nearby can outweigh that state.", "The rest of the states lies in shells that aren't named, such as most elements' outer s, or in no orbital, as between the atoms. Most metals' empty p shells aren't projected on, so their neighbours' counts and shares take in part of that weight.", "These states are calculated without spin–orbit coupling, which would split Te 5p."], "caution": "The crystal's structure or ground state is in some doubt; see the notes after the results.", "structure": {"cell": {"a": 4.007, "b": 16.195, "c": 11.078}, "sites": [["Zr", "4a", 0, 0.1529, 0], ["Ge", "4a", 0, 0.2716, 0.1911], ["Te", "4a", 0, 0.1208, 0.7264], ["Te", "4a", 0, 0.2218, 0.4233], ["Te", "4a", 0, 0.3994, 0.6859], ["Te", "4a", 0, 0.4815, 0.4698]], "relaxed_in": "r²SCAN+rVV10", "starting_structure": "a measured one from the Crystallography Open Database"}, "values": {"filled_shells": {"Zr 4d": {"electrons_per_atom": 3.0, "centre_eV": -2.49, "lower_mark_eV": null, "upper_mark_eV": -0.9}, "Ge 4s": {"electrons_per_atom": 1.6, "centre_eV": -8.25, "lower_mark_eV": -12.3, "upper_mark_eV": -3.2}, "Ge 4p": {"electrons_per_atom": 2.4, "centre_eV": null, "lower_mark_eV": null, "upper_mark_eV": -1.2}, "Te 5s": {"electrons_per_atom": 1.8, "centre_eV": -11.21, "lower_mark_eV": -13.0, "upper_mark_eV": -7.0}, "Te 5p": {"electrons_per_atom": 4.2, "centre_eV": -2.82, "lower_mark_eV": -5.5, "upper_mark_eV": -1.0}}, "shares_within_0.3_eV_of_the_valence_band_top_percent": {"Te 5p": 62, "Zr 4d": 23, "Ge 4p": 9, "Ge 4s": 3, "Te 5s": 1, "the rest": 2}, "shares_within_0.3_eV_of_the_conduction_band_bottom_percent": {"Zr 4d": 49, "Te 5p": 35, "Ge 4p": 6, "Te 5s": 3, "Ge 4s": 2, "the rest": 6}, "shares_of_the_highest_filled_state_percent": {"Te 5p": 57, "Zr 4d": 26, "Ge 4p": 10, "Ge 4s": 4, "Te 5s": 1, "the rest": 2}, "shares_of_the_lowest_empty_state_percent": {"Zr 4d": 51, "Te 5p": 34, "Ge 4p": 4, "Te 5s": 4, "Ge 4s": 3, "the rest": 5}}, "ground_state": {"method": "r²SCAN+rVV10", "program": "our DFT code", "energy_above_hull_meV_per_atom": 0, "magnetic_order": "none"}, "notes_on_the_results": {"notes": ["Part of Ge 4p lies far down, among the s bands, which pull its lower mark down to −10.8 eV, and can pull its centre too, which comes out at −3.89 eV, so neither is given as a value.", "Part of Zr 4d lies far down, among the s bands, which pull its lower mark down to −7.5 eV, so that isn't given as a value.", "The remaining notes are on the crystal's structure and ground state.", "In r²SCAN+rVV10, a gap as narrow as this crystal's is often half the real one, or less."]}, "run_times": {"this_property": ["Our DFT code, r²SCAN+rVV10 single point with density of states (12 atoms, 192 k-points, 980-point k-mesh for the density of states): 2.7 min on 16 vCPUs (AMD EPYC)."]}}